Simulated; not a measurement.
{"formula": "La5RhSe4", "space_group": "I4/mmm", "property": "plasma frequency and Fermi velocity", "method": {"name": "r²SCAN+rVV10", "program": "The DFT code and BoltzTraP2 26.3.1", "known_error": "In our tests on 28 metals, its plasma frequencies missed the measured ones by 13% in the median and were mostly too high, most of all in the magnets Fe and FeSn, at 1.7 and 2.6 times the measured."}, "notes": ["BoltzTraP2 interpolated the bands from 10074 irreducible k-points. The sums over the Fermi surface are at 300 K, without spin–orbit coupling. The plasma frequency is Drude's, unscreened. All electrons are taken to have one mean free path λ, which isn't calculated. Correlations that make electrons heavier are left out."], "structure": {"cell": {"a": 4.301, "c": 30.102}, "sites": [["La", "2a", 0, 0, 0], ["La", "4e", 0, 0, 0.2033], ["La", "4e", 0, 0, 0.4078], ["Rh", "2b", 0, 0, 0.5], ["Se", "4e", 0, 0, 0.1018], ["Se", "4e", 0, 0, 0.305]], "relaxed_in": "r²SCAN+rVV10", "starting_structure": "a calculated one from the Alexandria database"}, "values": {"plasma_frequency_eV": 3.01, "rms_fermi_velocity_1e5_m_per_s": 3.9, "resistivity_times_mean_free_path_1e-16_ohm_m2": 24.3, "lowest_plasma_frequency_eV": 2.01, "highest_plasma_frequency_eV": 3.4, "resistivity_times_mean_free_path_along_best_axis_1e-16_ohm_m2": 20.2, "resistivity_times_mean_free_path_along_worst_axis_1e-16_ohm_m2": 40.7}, "ground_state": {"method": "r²SCAN+rVV10", "program": "dft", "energy_above_hull_meV_per_atom": 31, "magnetic_order": "none"}, "notes_on_the_results": {"notes": ["The plasma frequency is 3.40 eV in the ab plane and 2.01 along c, with a root mean square of 3.01. On their own k-mesh, these sums have 0.64 states per eV and atom at the Fermi level.", "The resistivity times λ is 20.2 × 10⁻¹⁶ Ω m² in the ab plane and 40.7 along c, with a harmonic mean of 24.3."]}, "run_times": {"this_property": ["r²SCAN+rVV10 single point with band energies, 21 runs (10 atoms, 243 k-points): from 10 s (bands at 35 k-points) to 77 s (bands at 1,440 k-points) on 16 vCPUs (AMD EPYC), summing to 14 min.", "BoltzTraP2, band interpolation and Boltzmann transport, 5 runs (10 atoms, 5 bands): from 3 s (35 irreducible k-points) to 13 s (1,300 irreducible k-points) on 4 vCPUs (Intel Xeon), summing to 27 s.", "BoltzTraP2, band interpolation and Boltzmann transport, 2 runs (10 atoms, 5 bands): 1.8 min (3,582 irreducible k-points) and 7.4 min (10,074 irreducible k-points) on 32 vCPUs.", "Together these used 8.7 vCPU-hours."]}}